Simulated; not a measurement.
{"formula": "Cr3B7O13Cl", "space_group": "F-43c", "property": "altermagnetism and spin splitting", "method": {"name": "r²SCAN+U (U = 1 eV on Cr)", "program": "dft", "known_error": "Its classing of a given order agreed with a second analysis for all 137 antiferromagnets in our tests, and r²SCAN overstated the largest splitting by 40% in the one metal that we set against photoemission (Yang et al., arXiv:2405.12575)."}, "notes": ["These values belong to the calculated collinear order, which may well not be the real one, and another order would have others.", "In the calculated order, spins are opposed in half of the Cr–Cr pairs at 4.28 Å and in all at 6.06 Å. The real crystal's pattern can be another.", "The remaining notes are on the crystal's structure and ground state.", "In our tests on oxides, the gap in r²SCAN with a U missed measured ones by 0.5 eV on average, and was about as often too wide as too narrow.", "r²SCAN+U can choose the wrong magnetic order, or give one to a crystal that really has none."], "caution": "The crystal's structure or ground state is in some doubt; see the notes after the results.", "values": {"is_altermagnet": true, "largest_spin_moment_within_a_sphere_μB": 3.16, "wave_type": "g", "mean_splitting_in_the_top_1_eV_of_filled_states_eV": 0.001, "mean_splitting_in_the_bottom_1_eV_of_empty_states_eV": 0.0, "largest_splitting_in_those_filled_states_eV": 0.009, "is_clearly_below_other_sorts_of_order": null, "best_other_order_less_best_altermagnet_meV_per_magnetic_atom": 3.2}, "structure": {"cell": {"a": 12.114}, "sites": [["Cr", "24c", 0, 0.25, 0.25], ["B", "24d", 0.25, 0, 0], ["B", "32e", 0.08, 0.08, 0.08], ["O", "8a", 0, 0, 0], ["O", "96h", 0.0189, 0.0966, 0.1797], ["Cl", "8b", 0.25, 0.25, 0.25]], "relaxed_in": "r²SCAN+U (U = 1 eV on Cr)", "starting_structure": "a measured one from the Crystallography Open Database"}, "ground_state": {"method": "r²SCAN+U", "program": "dft", "energy_above_hull_meV_per_atom": 0, "magnetic_order": "antiferromagnetic"}, "notes_on_the_results": {"notes": ["It is an altermagnet, of g-wave type. No translation or inversion takes one spin's atoms to the other's, but a glide reflection does. So the two spins' bands are split, with a sign that changes across four surfaces through Γ. Of the orders that were searched, the best that isn't an altermagnet lies 3.2 meV per Cr higher. That compares the best order of each sort on the structure and k-points of the search's rougher runs, and so leaves out what each gains by relaxing. An order that alternates from cell to cell is no altermagnet. For each of the 3 distinct ways to double the cell, the one that is most like this order was also run, with no atom moved from this order's own relaxed structure. The lowest of those, which alternates across the (100) planes, lies 3.2 meV per Cr higher. The energy that is given for the best other order counts the lowest of the doubled cells too.", "The splittings leave out spin–orbit coupling, and are between each band and the same band of the other spin at its k-point. A mean splitting is over a mesh of 251 k-points that is skewed to keep off the planes where symmetry allows no splitting. The largest splitting found in the top 1 eV of the filled states is 0.009 eV, between −0.73 and −0.72 eV from the valence top, at a point near k = (0.43, 0.27, 0.25). Bands are paired in order of energy, which understates a splitting where they cross. Here k is in the reciprocal axes of the conventional cell.", "The remaining notes are on the crystal's structure and ground state.", "The lowest calculated mixture of competing phases rests on the fitted energy of Cr, with which that metal's compounds are usually off by 0.1 eV for each of its atoms, and seldom by over 0.3. Alloys and other metal-rich compounds of Cr are left out in r²SCAN+U, and one of them might lower the mixture."]}, "run_times": {"this_property": ["r²SCAN+U single point with band energies (48 atoms, 5×5×5 k-mesh, bands at 125 k-points, spin-polarised): 2.6 min on 16 vCPUs (AMD EPYC).", "r²SCAN+U single point, 4 runs (spin-polarised): from 36 s (48 atoms, 4×4×4 k-mesh) to 2.5 min (96 atoms, 32 k-points) on 16 vCPUs (AMD EPYC), summing to 6.3 min.", "Together these used 2.4 vCPU-hours."]}}